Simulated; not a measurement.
{"property": "migration barrier, by several methods", "host": "TiO2", "host_structure": "anatase", "defect": "interstitial Li", "charge": 1, "unpaired_electrons": 0, "definition": "The highest point of the lowest path that was found on which the guest can travel without end in at least one direction, counted from the defect's lowest form (a form is a relaxed local minimum), at a fixed charge and spin. As for diffusion in equilibrium, the path needn't pass through that form, though a guest that starts there has to get out of it first. The guest may take a host atom's site while that atom stays beside it (within 3.3 Å for the lowest form, unless the path has a lower one, and about 4.7 Å on the way, or 0.3 Å more in the larger cell). It leaves out the energy to form the defect, and any trapping at others. That path is r²SCAN's, for travel in all three dimensions. Only this charge was tried. It needn't be the stable one at a given Fermi level.", "in_every_method": "The structures are r²SCAN's, in fixed supercells on the host's r²SCAN lattice, and the other methods' values are at those. A method shares the doubts of those that it builds on. There is no zero-point, thermal or spin–orbit term, and the two functionals have no added dispersion term. The values are for supercells with no spin polarisation, and a state with opposite moments on two parts of the defect can be lower. A charged cell has a uniform background, and no correction, which would nearly cancel in a barrier.", "check_against_measurements": "The only measured barriers of interstitials in oxides were of H, Li and He in TiO₂, SnO₂ and In₂O₃. The methods agreed far better with each other than with those. The search can miss a lower form or path, which no later method would mend, and a measured barrier can include trapping or be along a harder direction.", "methods": [{"method": "r²SCAN", "program": "dft", "how": "Plane-wave PAW DFT, on the host's r²SCAN lattice, with the supercell fixed and all atoms free. Forms were relaxed from many starts and joined by climbing-image elastic bands, in r²SCAN at 420 eV, in 96 sites with one mean-value k-point. The search then went on from its low forms and hops in 216 sites with one mean-value k-point. In all it took 40 relaxations and 10 bands in r²SCAN. r²SCAN's barrier is from single points on the deciding structures, at 520 eV with 2×2×2 k-points. Those runs were made earlier, and aren't among the times below.", "known_error": "It missed 5 measured barriers in oxides by 0.42 eV on average (at worst 1.16 too low).", "barrier_eV": 0.56}, {"method": "HSE06", "program": "dft", "how": "r²SCAN's value, plus the change from r²SCAN to HSE06 in self-consistent single points, in 96 sites at 520 eV with one mean-value k-point.", "known_error": "It missed 5 measured barriers in oxides by 0.44 eV on average (at worst 1.17 too low).", "barrier_eV": 0.59}, {"method": "RPA+ on r²SCAN's orbitals", "program": "dft", "how": "r²SCAN's value, plus the change from r²SCAN to exact exchange with random-phase correlation and a local short-range correction, evaluated once on r²SCAN's orbitals. That is for the whole cell of 96 sites at 500 eV, without the cores' correlation, at the one k-point (½, ½, 0).", "known_error": "It missed 5 measured barriers in oxides by 0.47 eV on average (at worst 1.16 too low). Another k-point moved its change by up to 0.24 eV in a test with a small gap, and by 0.03 or less in four others.", "barrier_eV": 0.57, "each_run_with_its_scf": ["29.3 minutes on 32 vCPUs, with 24 GiB", "28.6 minutes on 32 vCPUs, with 24 GiB"]}, {"method": "RPA+ on HSE06's orbitals", "program": "dft", "how": "HSE06's value, plus the change from HSE06 to exact exchange with random-phase correlation and a local short-range correction, evaluated once on HSE06's orbitals. That is for the whole cell of 96 sites at 500 eV, without the cores' correlation, at the one k-point (½, ½, 0).", "known_error": "It missed 5 measured barriers in oxides by 0.47 eV on average (at worst 1.16 too low). Other k-points moved its change by up to 0.05 eV in five hops in Si and Ge.", "barrier_eV": 0.59, "each_run_with_its_scf": ["31.1 minutes on 32 vCPUs, with 33 GiB", "31.8 minutes on 32 vCPUs, with 33 GiB"]}, {"method": "CCSD(T) embedded in RPA+", "program": "dft", "how": "The value in RPA+ on HSE06's orbitals, plus the change when coupled cluster with singles, doubles and perturbative triples replaces it for 58 electrons on and around 1 Li and 7 O, in the same cell and at the same k-point. It keeps about 8 to 11 virtual natural orbitals for each occupied one, with an MP2 correction for more. The rest of the crystal stays in RPA+.", "known_error": "It missed 5 measured barriers in oxides by 0.46 eV on average (at worst 1.13 too low). A larger region or more virtual orbitals moved it by up to 0.03 eV in five simple closed-shell hops.", "barrier_eV": 0.59, "each_run_with_its_scf_and_rpa": ["71.5 minutes on 32 vCPUs, with 40 GiB", "90.8 minutes on 32 vCPUs, with 39 GiB"]}], "warnings_in_those_runs": {"correlation_precision": "With these settings, the correlated method runs partly below double precision."}, "structures": {"about": "r²SCAN's places in the smaller cell, in Å, of the atoms near the change, at the minimum and then at the saddle, where like atoms are paired by nearness. The saddle needn't lie beside the minimum, so the arrows needn't show a single hop, and an atom's periodic image may be nearer to the guest than the place that is shown. A star marks CCSD(T)'s region.", "unit_cell_ang": [[3.778, 0.0, 0.0], [0.0, 3.778, 0.0], [0.0, 0.0, 9.583]], "supercell_ang": [[-7.556, -7.556, 0.0], [7.556, -7.556, 0.0], [0.0, 7.556, 9.583]], "atoms": ["Li* 0.00 0.00 0.00 → 0.00 -0.94 -1.19", "O* 0.00 1.83 0.40 → 0.00 1.92 0.41", "O* -1.83 0.00 -0.39 → -1.76 -0.01 -0.43", "O* 0.00 -1.83 0.40 → 0.00 -1.93 0.41", "O* 1.83 0.00 -0.39 → 1.77 -0.01 -0.43", "O* 0.00 0.00 -2.76 → 0.00 0.05 -2.79", "O* 1.92 -1.89 -1.98 → 1.77 -1.87 -1.95", "O* -1.92 -1.89 -1.98 → -1.76 -1.87 -1.95", "Ti -1.92 0.00 -2.40 → -1.98 0.05 -2.45", "Ti 1.94 -1.94 0.00 → 1.98 -1.94 0.06", "Ti -1.94 -1.94 0.01 → -1.98 -1.94 0.06", "Ti 1.92 0.00 -2.40 → 1.98 0.05 -2.45", "Ti -1.94 1.94 0.01 → -1.89 1.86 0.01", "Ti 1.94 1.94 0.01 → 1.89 1.86 0.01", "O 0.00 0.00 2.77 → 0.00 -0.01 2.79", "Ti 0.00 -1.91 2.41 → 0.00 -1.90 2.37", "Ti 0.00 1.92 2.41 → 0.00 1.91 2.40", "O 0.00 -3.76 -2.80 → 0.00 -3.81 -2.79"]}, "run_times": ["r²SCAN single point, in the DFT code, 2 runs (97 atoms): 11 s each on 16 vCPUs (AMD EPYC).", "HSE06 single point, in the DFT code, 2 runs (97 atoms): 63 s each on 16 vCPUs (AMD EPYC).", "RPA+ single point on r²SCAN's orbitals, in the DFT code, 2 runs (97 atoms): 1,716 to 1,759 s each on 32 vCPUs (AMD EPYC).", "RPA+ single point on HSE06's orbitals, in the DFT code, 2 runs (97 atoms): 1,865 to 1,908 s each on 32 vCPUs (AMD EPYC).", "CCSD(T) within RPA+ single point on HSE06's orbitals, in the DFT code, 2 runs (97 atoms): 4,294 to 5,453 s each on 32 vCPUs (AMD EPYC)."]}